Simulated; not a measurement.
{"formula": "C13H8BrNOS", "space_group": "P2_1", "property": "Bader charges", "method": {"name": "r²SCAN+rVV10, with Bader's analysis of the density", "program": "our DFT code", "known_error": "In our tests on over 100 crystals, our DFT code's and VASP's mean charges of an element differed by 0.01 e in the median, and by about 0.3 e at most, in perchlorates, where our DFT code's match a calculation with all the electrons."}, "notes": ["Sites are numbered by element in the order of the structure's list, and are given only where an element's atoms differ by 0.05 e or more.", "A Bader charge is not an oxidation state: in a salt it's usually smaller, and in an alloy it also counts how the atoms share the space.", "Our own script averages the atoms' charges, and gives any maximum of the density on a bond between two like atoms of a non-metal or metalloid to those atoms.", "The remaining notes are on the crystal's structure and ground state.", "In a crystal of molecules, the gap in r²SCAN+rVV10 was typically 35 to 45% narrower than by G₀W₀ in our tests."], "values": {"mean_charges_e": {"C": 0.02, "H": 0.09, "O": -1.32, "N": -1.28, "S": 1.77, "Br": -0.08}, "charges_of_unlike_sites_e": {"C1": 0.01, "C2": -0.01, "C3": -0.02, "C4": -0.04, "C5": 0.0, "C6": -0.01, "C7": -0.12, "C8": 0.02, "C9": -0.01, "C10": -0.03, "C11": 0.66, "C12": -0.22, "C13": 0.0}, "mean_basin_volumes_Å3": {"C": 10.5, "H": 6.1, "O": 17.8, "N": 16.4, "S": 14.5, "Br": 36.5}}, "structure": {"cell": {"a": 7.44, "b": 3.908, "c": 19.058, "beta": 94.67}, "sites": [["C", "2a", 0.021, 0.02, 0.0945], ["C", "2a", 0.0473, 0.3678, 0.3557], ["C", "2a", 0.0573, 0.2064, 0.421], ["C", "2a", 0.0781, 0.3665, 0.7713], ["C", "2a", 0.0996, 0.809, 0.2126], ["C", "2a", 0.1472, 0.887, 0.1447], ["C", "2a", 0.1541, 0.5751, 0.8875], ["C", "2a", 0.2056, 0.5, 0.8209], ["C", "2a", 0.2049, 0.4945, 0.3303], ["C", "2a", 0.2216, 0.1629, 0.4606], ["C", "2a", 0.2379, 0.6905, 0.2662], ["C", "2a", 0.3684, 0.4323, 0.3695], ["C", "2a", 0.3814, 0.2648, 0.4335], ["H", "2a", 0.0653, 0.6068, 0.5596], ["H", "2a", 0.0589, 0.0801, 0.0423], ["H", "2a", 0.082, 0.8879, 0.674], ["H", "2a", 0.1179, 0.3249, 0.7187], ["H", "2a", 0.2254, 0.0461, 0.5122], ["H", "2a", 0.2841, 0.8411, 0.1315], ["H", "2a", 0.3422, 0.5455, 0.8075], ["H", "2a", 0.5113, 0.2136, 0.4613], ["O", "2a", 0.3326, 0.3104, 0.6394], ["N", "2a", 0.4063, 0.769, 0.2594], ["S", "2a", 0.4528, 0.064, 0.6803], ["Br", "2a", 0.3296, 0.759, 0.9548]], "relaxed_in": "r²SCAN+rVV10", "starting_structure": "a measured one from the Crystallography Open Database"}, "ground_state": {"method": "r²SCAN+rVV10", "program": "our DFT code", "energy_above_hull_meV_per_atom": 317, "magnetic_order": "none"}, "notes_on_the_results": {"notes": ["The basins leave out 2% of the cell, where the density is under 0.001 electrons per bohr³."]}, "run_times": {"this_property": ["Our DFT code, r²SCAN+rVV10 single point with Bader charges (50 atoms, 80 k-points): 30 s on 16 vCPUs (AMD EPYC)."]}}